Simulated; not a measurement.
{"series": "The antiphase boundary on (0 0 1), with the vector 1/2[1 0 0], in fluorite conductors", "what_changes": "the conductor", "about": "These values are gathered from the members' own records, and the series may have further members that aren't given here. A pair of members is compared in the methods that have both. The methods disagree on it if two put it in opposite orders, each by more than any stated margin, and it's otherwise too close to tell if one is within that margin. Signs are counted likewise. A percentage is null where the mean size is within the margin. Agreement between methods doesn't show that they're right.", "quantities": [{"quantity": "the specific resistance at 300 K, in fΩ m²", "methods_and_checks": ["Plane-wave DFT, of a sharp fault that r²SCAN relaxed. A resistance is from the Landauer transmission, and leaves out the perfect crystals' ballistic one. We found no usable measurement of the resistance of a boundary or fault in such a compound. On elemental metals' clean boundaries this method missed its lab check, as in earlier studies, since real polycrystals resisted up to several times as much. These energies haven't been compared with measurements."], "members": [{"member": "AuAl2 (fluorite)", "r²SCAN": 0.604, "PBEsol": 0.543, "LAK": 0.607, "PBEsol+SOC": 0.646}, {"member": "CoSi2 (fluorite)", "r²SCAN": 1.25, "PBEsol": 1.18, "LAK": 1.33}, {"member": "NiSi2 (fluorite)", "r²SCAN": 0.689, "PBEsol": 0.61, "LAK": 0.729}, {"member": "PtAl2 (fluorite)", "r²SCAN": 0.499, "PBEsol": 0.464, "LAK": 0.506, "PBEsol+SOC": 0.511}], "agreement": {"margin": 0.04, "all methods": {"on_each_member's_sign": {"agree": 4, "disagree": 0}, "on_each_pair's_order": {"agree": 6, "disagree": 0}}, "PBEsol against r²SCAN": {"on_each_member's_sign": {"agree": 4, "disagree": 0}, "on_each_pair's_order": {"agree": 6, "disagree": 0}, "mean_difference": -0.0612, "mean_absolute_difference_as_percent_of_the_mean_size": 8.1, "mean_absolute_difference_in_changes_between_members_as_percent_of_their_mean_size": 6.0}, "LAK against r²SCAN": {"on_each_member's_sign": {"agree": 4, "disagree": 0}, "on_each_pair's_order": {"agree": 6, "disagree": 0}, "mean_difference": 0.0325, "mean_absolute_difference_as_percent_of_the_mean_size": 4.3, "mean_absolute_difference_in_changes_between_members_as_percent_of_their_mean_size": 11.3}, "PBEsol+SOC against r²SCAN": {"on_each_member's_sign": {"agree": 2, "disagree": 0}, "on_each_pair's_order": {"agree": 1, "disagree": 0}, "mean_difference": 0.027, "mean_absolute_difference_as_percent_of_the_mean_size": 4.9, "mean_absolute_difference_in_changes_between_members_as_percent_of_their_mean_size": 28.6}}}, {"quantity": "the energy, in J/m²", "methods_and_checks": ["Plane-wave DFT, of a sharp fault that r²SCAN relaxed. A resistance is from the Landauer transmission, and leaves out the perfect crystals' ballistic one. We found no usable measurement of the resistance of a boundary or fault in such a compound. On elemental metals' clean boundaries this method missed its lab check, as in earlier studies, since real polycrystals resisted up to several times as much. These energies haven't been compared with measurements."], "members": [{"member": "AuAl2 (fluorite)", "r²SCAN": 0.705, "PBEsol": 0.641, "RPBE": 0.618}, {"member": "CoSi2 (fluorite)", "r²SCAN": 0.661, "PBEsol": 0.594, "RPBE": 0.609}, {"member": "NiSi2 (fluorite)", "r²SCAN": 1.141, "PBEsol": 1.009, "RPBE": 0.918}, {"member": "PtAl2 (fluorite)", "r²SCAN": 0.486, "PBEsol": 0.439, "RPBE": 0.458}], "agreement": {"margin": 0.02, "all methods": {"on_each_member's_sign": {"agree": 4, "disagree": 0}, "on_each_pair's_order": {"agree": 5, "disagree": 0, "too_close_to_tell": 1}}, "PBEsol against r²SCAN": {"on_each_member's_sign": {"agree": 4, "disagree": 0}, "on_each_pair's_order": {"agree": 6, "disagree": 0}, "mean_difference": -0.0775, "mean_absolute_difference_as_percent_of_the_mean_size": 10.4, "mean_absolute_difference_in_changes_between_members_as_percent_of_their_mean_size": 12.8}, "RPBE against r²SCAN": {"on_each_member's_sign": {"agree": 4, "disagree": 0}, "on_each_pair's_order": {"agree": 5, "disagree": 0, "too_close_to_tell": 1}, "mean_difference": -0.0975, "mean_absolute_difference_as_percent_of_the_mean_size": 13.0, "mean_absolute_difference_in_changes_between_members_as_percent_of_their_mean_size": 30.9}}}]}